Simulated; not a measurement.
{"formula": "SiP2", "space_group": "Pa-3", "property": "the band gap in LAK, TASK, mTASK or HLE17, semilocal stand-ins for a hybrid", "method": {"name": "a meta-GGA made for gaps, starting from the crystal as relaxed in r²SCAN", "program": "VASP 6.6.1", "settings": {"functional": "TASK"}, "run_in": "TASK", "in_general": "Each meta-GGA is self-consistent on the ground state's structure and magnetic order, without spin–orbit coupling. In our tests against measured gaps, mean errors for s–p semiconductors and wide-gap insulators were: TASK +0.1 and −0.5 eV, mTASK +0.4 and +0.5, LAK −0.2 and −2.4, HLE17 −0.3 and −1.7, and r²SCAN −0.6 and −2.5. All were low for oxides with empty d shells, and TASK averaged −0.7 in oxides and fluorides. VASP gives the levels, and our own scripts find the band edges. Any check in GPAW calls Libxc through a wrapper of our own for LAK and HLE17, and makes some of its PAW files afresh."}, "structure": {"cell": {"a": 5.725}, "sites": [["Si", "4a", 0, 0, 0], ["P", "8c", 0.3914, 0.3914, 0.3914]], "relaxed_in": "r²SCAN", "starting_structure": "a measured one from the Crystallography Open Database"}, "values": {"band_gap_in_TASK_in_eV": 0, "excess_of_the_least_direct_gap_over_the_band_gap_in_TASK_in_eV": null}, "notes_on_the_results": {"notes": ["Band gap in TASK, by VASP, on the structure that r²SCAN gave: none, as the valence and conduction bands overlap, by at least 0.41 eV. The valence bands' top is at a point near k = (0.38, 0, 0), and the conduction bands' bottom at R. Here k is in the reciprocal axes of the conventional cell.", "Band gap in r²SCAN itself, by our DFT code in the ground state: none, as the valence and conduction bands overlap, by at least 0.62 eV. The valence bands' top is at a point near k = (0.36, 0, 0), and the conduction bands' bottom at R."]}, "run_times": {"this_calculation": ["VASP, TASK ground state and band-edge search (12 atoms, 128 k-points): 2.5 min on 16 vCPUs (AMD EPYC)."]}}